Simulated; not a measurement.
{"formula": "BaSbO2F", "space_group": "Cmcm", "property": "lattice thermal conductivity", "of": {"temperature_K": 300}, "method": {"name": "harmonic phonons by finite displacements in r²SCAN", "program": "Our DFT code for the forces and phonopy 4.13 for the interpolation, with our own scripts for the force constants and sums", "known_error": "In our tests of r²SCAN, 11 of 136 crystals with a measured structure had an imaginary mode, and in 7 crystals whose lowest mode was at 20i to 73i cm⁻¹, VASP's lay within 9 cm⁻¹ of it."}, "notes": ["Wavevectors q are in the reciprocal axes of the conventional cell. After ≡ comes the shortest equivalent one.", "The values leave out spin–orbit coupling.", "The remaining notes are on the crystal's structure and ground state.", "The gap in r²SCAN is typically 20 to 30% too narrow, by our tests."], "structure": {"cell": {"a": 5.56, "b": 12.583, "c": 5.328}, "sites": [["Ba", "4c", 0, 0.1456, 0.25], ["Sb", "4c", 0, 0.4282, 0.25], ["O", "8e", 0.2735, 0, 0], ["F", "4c", 0, 0.7573, 0.25]], "relaxed_in": "r²SCAN", "starting_structure": "a calculated one from the Open Quantum Materials Database"}, "values": {"conductivity_W_per_m_K": null}, "ground_state": {"method": "r²SCAN", "program": "our DFT code", "energy_above_hull_meV_per_atom": 86, "magnetic_order": "none"}, "notes_on_the_results": {"notes": ["No conductivity was calculated, since the Boltzmann equation needs every phonon to be real.", "There are imaginary modes at 4 of the 6 wavevectors that were calculated. The lowest calculated mode is 51i cm⁻¹ at the zone-boundary point q = (1, 0, 0) ≡ (0, 1, 0). It has 47% of its kinetic energy on Ba, 25% on F and 22% on Sb, and moves the atoms mostly along a. F moves furthest. So the crystal would distort at 0 K, unless zero-point motion prevents it. Heat can make such a structure stable, which harmonic phonons can't show."]}, "run_times": {"this_property": ["Our DFT code, r²SCAN single point, 11 runs (10 atoms, 128 k-points): 17 to 43 s each on 4 vCPUs (Intel Xeon), summing to 6.0 min.", "Our DFT code, r²SCAN single point, 32 runs (20 atoms, 64 k-points): 8 to 26 s each on 16 vCPUs, summing to 6.7 min.", "Our DFT code, r²SCAN DFPT permittivity and Born charges with their ground state (10 atoms, 48 k-points, further k-points of its own for the field's response): 11 s on 16 vCPUs (AMD EPYC).", "phonopy, phonon spectrum and thermal properties from given force constants (10 atoms): 4 s on 4 vCPUs (AMD EPYC).", "phonopy, phonon density of states from given force constants (10 atoms): 2 s on 4 vCPUs (AMD EPYC).", "Together these used 2.3 vCPU-hours."]}}